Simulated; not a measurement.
{"material": "amorphous Si₅₆Al₃₀B₁₄ oxide", "family": "silicate glasses and oxynitrides", "design": {"base": "Si", "second": "B", "second_percent": 14, "third": "Al", "third_percent": 30, "fourth": null, "fourth_percent": 0, "nitrogen": 0}, "nominal_atomic_percent": {"Al": 10.79, "B": 5.04, "O": 64.03, "Si": 20.14}, "method": "One cell of this glass, which learned potentials quenched from the melt and DFT then relaxed. One cell's values scatter about the glass's. Springs kept the hot anions from pairing. So fast a quench leaves more disorder than a real glass has, and the composition may really crystallise or unmix. VASP then calculated the cells in r²SCAN+rVV10 at one k-point, without spin. A cell counts as relaxed if no force is over 0.15 eV/Å. A learned potential proposes how the ions follow a strain or a field, and directions in which it slides are pinned. That can leave one cell's modulus a fifth too high. The moduli are Voigt's averages, an upper bound. Neighbours are counted within 1.32 times the cation's usual distance to its three nearest anions, and their means are over the cations. The mean bond length averages each kind of bond's median. The formation energy is from the elements' crystals and molecules, whose runs had their own cutoff and k-meshes, with no correction. The electrons' responses are plain r²SCAN's. The spectrum is of independent electrons on a finer mesh, with the empty bands raised by HSE06's shift. Tauc's line is fitted where α is 30,000 to 200,000 per cm, and no gap is given where it ends well below the cells' lowest transitions. The index is at 633 nm, from ε∞ in a finite field, with that spectrum's dispersion.", "check_against_measurements": {"summary": "Against measurements on dense films and bulk glasses of oxides and oxynitrides, this method's mean error, and its root-mean-square error in a change, were: density 1% low and 5% (45 cases); Young's modulus 18% low and 21% (29 cases); index 1% high and 3% (34 cases); dielectric constant κ 3% low and 37% (76 cases); Tauc gap 13% low and 23% (31 cases, and 1 with no value). Over amorphous materials of all sorts, they were 1% high and 2% for 50 bond lengths, and 1% high and 13% for 53 coordination numbers. No formation energy or thermal conductivity was compared.", "properties": {"density": {"bar": "met", "least_change_taken_as_resolved": "12%"}, "Young's modulus": {"bar": "missed, with an error in a change of 21% (23% among films), against a bar of 11% and 64% for predicting no change", "least_change_taken_as_resolved": "26%"}, "refractive index": {"bar": "missed, with an error in a change of 4.1% among films, against a bar of 3.5% and 19% for predicting no change", "least_change_taken_as_resolved": "7%"}, "dielectric constant κ": {"bar": "missed, with an error in a change of 37% (45% among films), against a bar of 15% and 90% for predicting no change", "least_change_taken_as_resolved": "45%"}, "Tauc gap": {"bar": "missed, with an error in a change of 23%, against a bar of 9% and 39% for predicting no change", "least_change_taken_as_resolved": "26%"}, "mean bond length": {"bar": "missed, with an error in a change of 2.7% among films, against a bar of 2% and 22% for predicting no change", "least_change_taken_as_resolved": "4%"}, "mean coordination number": {"bar": "missed, with an error in a change of 13% (15% among films), against a bar of 10% and 69% for predicting no change", "least_change_taken_as_resolved": "17%"}}}, "atoms_in_the_cell": {"Al": 11, "B": 5, "O": 64, "Si": 20}, "density_g_per_cm3": 2.491, "youngs_modulus_gpa": 91.991, "mean_coordination": 3.917, "mean_bond_length_angstrom": 1.635, "formation_energy_ev_per_atom": -2.962, "static_dielectric_constant": 4.954, "refractive_index": 1.542, "tauc_gap_ev": 6.545, "bulk_modulus_gpa": 67.667, "shear_modulus_gpa": 36.12, "electronic_dielectric_constant": 2.349, "hse06_gap_between_levels_at_gamma_ev": 6.107, "failures": [], "structure_from_the_learned_potential": {"cubic_cell_side_angstrom": 10.903, "positions_angstrom": {"Al": [[2.159, 8.552, 3.268], [1.637, 10.778, 1.822], [7.887, 5.46, 1.335], [10.234, 0.538, 7.044], [2.402, 2.43, 8.838], [3.123, 10.402, 9.267], [6.48, 7.68, 8.961], [10.091, 7.395, 2.684], [7.112, 4.234, 9.155], [8.389, 10.175, 9.011], [10.626, 2.977, 4.668]], "B": [[5.944, 7.506, 0.998], [5.789, 3.213, 5.789], [0.103, 3.158, 10.278], [6.411, 1.459, 9.663], [4.2, 6.684, 10.389]], "O": [[5.406, 8.84, 8.257], [1.192, 6.767, 8.087], [7.926, 8.644, 5.625], [10.255, 10.898, 8.777], [2.638, 2.597, 7.156], [0.87, 7.568, 2.869], [2.394, 3.827, 0.974], [6.448, 5.979, 8.261], [9.599, 6.168, 1.351], [5.007, 0.059, 2.077], [7.839, 4.686, 2.907], [9.679, 7.15, 6.946], [2.142, 8.995, 9.15], [10.571, 1.882, 10.58], [1.048, 3.384, 9.361], [8.258, 3.821, 7.898], [2.645, 5.463, 2.884], [4.165, 10.171, 10.621], [6.162, 10.488, 6.329], [9.379, 7.007, 4.213], [10.351, 4.123, 0.063], [10.178, 2.308, 6.566], [10.632, 4.792, 7.439], [6.836, 3.177, 4.918], [6.702, 0.259, 8.845], [1.18, 6.08, 0.528], [9.469, 8.793, 1.852], [8.7, 10.463, 10.724], [6.326, 2.659, 9.122], [1.758, 0.712, 9.366], [6.998, 1.629, 2.563], [3.565, 6.754, 9.211], [2.832, 0.825, 5.189], [5.581, 4.317, 6.558], [4.123, 0.187, 8.024], [9.05, 2.511, 3.74], [3.761, 6.12, 0.632], [6.93, 6.881, 1.556], [0.702, 4.35, 4.332], [3.041, 8.038, 6.899], [3.614, 2.43, 10.07], [7.507, 4.772, 10.717], [9.227, 4.202, 5.346], [1.384, 10.228, 3.526], [6.367, 1.169, 0.084], [8.066, 0.157, 4.526], [10.081, 6.351, 9.573], [0.515, 10.708, 6.058], [5.233, 8.482, 1.586], [4.977, 2.146, 5.867], [4.693, 2.599, 1.567], [3.431, 8.168, 4.328], [2.814, 9.404, 1.773], [0.56, 1.602, 4.119], [0.295, 10.474, 0.551], [2.389, 1.28, 1.285], [5.082, 6.818, 5.972], [7.957, 8.516, 8.965], [3.119, 3.431, 4.647], [7.534, 6.075, 5.838], [2.651, 5.878, 5.428], [5.527, 7.214, 10.502], [9.37, 0.448, 2.218], [8.629, 10.706, 7.069]], "Si": [[3.357, 2.259, 5.765], [2.445, 5.393, 1.288], [10.58, 6.312, 8.008], [5.767, 1.392, 1.556], [9.498, 3.786, 6.955], [2.48, 7.666, 8.354], [6.15, 5.829, 6.624], [5.537, 10.376, 7.827], [8.702, 7.218, 5.623], [8.339, 1.091, 3.248], [0.272, 0.513, 10.023], [7.663, 10.199, 5.837], [9.525, 10.167, 1.123], [8.084, 3.837, 4.187], [3.547, 7.221, 5.608], [2.245, 4.767, 4.317], [3.287, 2.511, 0.736], [10.563, 5.72, 0.09], [4.339, 9.764, 1.232], [1.327, 0.389, 4.802]]}}, "structure_relaxed_by_dft": {"cubic_cell_side_angstrom": 10.889, "positions_angstrom": {"Al": [[2.156, 8.541, 3.256], [1.624, 10.762, 1.818], [7.88, 5.453, 1.333], [10.22, 0.534, 7.039], [2.397, 2.411, 8.82], [3.12, 10.39, 9.262], [6.488, 7.667, 8.956], [10.075, 7.381, 2.674], [7.092, 4.237, 9.141], [8.378, 10.163, 8.997], [10.617, 2.981, 4.661]], "B": [[5.937, 7.494, 0.995], [5.783, 3.203, 5.786], [0.103, 3.149, 10.267], [6.394, 1.464, 9.65], [4.199, 6.673, 10.369]], "O": [[5.413, 8.82, 8.244], [1.186, 6.778, 8.064], [7.917, 8.63, 5.604], [10.232, 10.88, 8.767], [2.614, 2.581, 7.135], [0.868, 7.557, 2.853], [2.386, 3.83, 0.971], [6.442, 5.966, 8.257], [9.584, 6.166, 1.347], [4.997, 0.064, 2.086], [7.831, 4.679, 2.901], [9.664, 7.132, 6.925], [2.144, 8.977, 9.168], [10.55, 1.872, 10.571], [1.046, 3.362, 9.343], [8.247, 3.828, 7.896], [2.651, 5.461, 2.885], [4.169, 10.177, 10.609], [6.15, 10.47, 6.31], [9.368, 6.98, 4.196], [10.345, 4.117, 0.074], [10.162, 2.296, 6.564], [10.632, 4.778, 7.434], [6.83, 3.169, 4.916], [6.69, 0.262, 8.828], [1.182, 6.081, 0.518], [9.45, 8.779, 1.851], [8.676, 10.46, 10.711], [6.304, 2.665, 9.104], [1.752, 0.702, 9.355], [6.994, 1.63, 2.56], [3.562, 6.73, 9.189], [2.835, 0.814, 5.169], [5.569, 4.315, 6.546], [4.112, 0.182, 8.01], [9.046, 2.514, 3.738], [3.759, 6.124, 0.634], [6.924, 6.872, 1.559], [0.704, 4.355, 4.335], [3.035, 8.053, 6.894], [3.607, 2.413, 10.056], [7.497, 4.769, 10.702], [9.218, 4.194, 5.349], [1.373, 10.209, 3.519], [6.355, 1.173, 0.086], [8.072, 0.162, 4.519], [10.068, 6.341, 9.557], [0.512, 10.684, 6.052], [5.219, 8.47, 1.576], [4.971, 2.134, 5.87], [4.679, 2.603, 1.573], [3.426, 8.168, 4.321], [2.805, 9.395, 1.766], [0.562, 1.604, 4.117], [0.291, 10.446, 0.549], [2.368, 1.281, 1.285], [5.075, 6.82, 5.974], [7.969, 8.497, 8.959], [3.124, 3.429, 4.642], [7.521, 6.06, 5.827], [2.653, 5.881, 5.432], [5.526, 7.206, 10.482], [9.374, 0.452, 2.215], [8.615, 10.686, 7.061]], "Si": [[3.352, 2.247, 5.752], [2.444, 5.395, 1.289], [10.567, 6.302, 7.992], [5.756, 1.397, 1.559], [9.491, 3.778, 6.956], [2.479, 7.658, 8.349], [6.137, 5.824, 6.62], [5.529, 10.36, 7.811], [8.687, 7.203, 5.605], [8.339, 1.097, 3.239], [0.267, 0.503, 10.013], [7.653, 10.186, 5.822], [9.507, 10.153, 1.119], [8.073, 3.837, 4.187], [3.543, 7.229, 5.608], [2.249, 4.77, 4.319], [3.273, 2.509, 0.737], [10.55, 5.716, 0.089], [4.33, 9.757, 1.233], [1.323, 0.383, 4.794]]}}, "run_times": ["melt and quench on the learned potential PET-MAD-S 1.6 (with VASP's single points, to correct its pressure), 6 runs (100 to 103 atoms): 4,350 to 5,046 s each on 4 vCPUs (AMD EPYC).", "r²SCAN+rVV10 relaxation in VASP, 6 runs (100 to 103 atoms): 171 to 663 s each on 16 vCPUs (AMD EPYC, Intel Xeon).", "r²SCAN response to a field in VASP, 4 runs (100 to 103 atoms): 861 to 1,732 s each on 16 vCPUs (AMD EPYC).", "r²SCAN+rVV10 force constants in VASP, 4 runs (100 to 103 atoms): 356 to 665 s each on 16 vCPUs (AMD EPYC, Intel Xeon).", "r²SCAN+rVV10 elastic constants in VASP, 5 runs (100 to 103 atoms): 601 to 1,463 s each on 16 vCPUs (AMD EPYC, Intel Xeon).", "HSE06 levels in VASP, 4 runs (100 to 103 atoms): 77 to 172 s each on 16 vCPUs (AMD EPYC).", "r²SCAN optical spectrum in VASP, 4 runs (100 to 103 atoms): 341 to 457 s each on 16 vCPUs (AMD EPYC, Intel Xeon).", "r²SCAN+rVV10 elastic constants in VASP, with no result: 625 s on 16 vCPUs (Intel Xeon)."]}